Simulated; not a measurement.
{"formula": "PuCu2", "space_group": "Imma", "property": "orbital make-up of the electronic states", "method": {"name": "r²SCAN, with Löwdin's projections of the states", "program": "our DFT code", "known_error": "In our tests on 61 crystals, our DFT code and VASP agreed within 0.05 eV on a centre and 1 point on a share nine times in ten, but another choice of orbitals often changes a share by 10 to 60% of itself, and typically moves a centre by 0.1 eV, or by 0.3 for an early metal's d and 0.7 for a metal's p."}, "notes": ["Our DFT code projects the states on free atoms' orbitals, made orthogonal by Löwdin's method, and our own script averages over energy, so counts and shares are approximate.", "A shell's centre is the mean energy of the middle 80% of its filled states, over all its element's atoms, and its marks are the means around their 10% and 90% points. Its count includes its share of the bonds, so a formally empty shell has one too.", "Energies are from the Fermi level, and states are counted down to −12 eV, or −17 for Pu 6d. A shell may have gaps between its marks, so its centre is a mean and needn't be a level. Weight in a distant band can pull a mark far out, and the centre too.", "In reality the 5f states of Pu are much changed by spin–orbit coupling and by correlation, which are left out, so their figures are only a rough guide.", "Densities of states are of both spins, and are converged to about 5%, except beside narrow peaks and in dips. Those at the Fermi level are averaged over about 0.1 eV, so beside a steep edge they take in its tail.", "The rest of the states lies in shells that aren't named, such as most elements' outer s, or in no orbital, as between the atoms. Most metals' empty p shells aren't projected on, so their neighbours' counts and shares take in part of that weight.", "The d shell of Pu is wide enough to take in part of the neighbours' states, so its weight in the filled states and at the Fermi level can be too high.", "The remaining notes are on the crystal's structure and ground state.", "A real form can lie above another if it is made at high pressure or temperature. DFT can also misrank two forms, as r²SCAN puts rutile above anatase, and hcp Co above bcc.", "A partly filled 5f shell has several states in r²SCAN, and a calculation can end in one that is up to 0.1 eV per atom above the lowest, with another gap and another ranking of the magnetic orders. In our tests, r²SCAN's volumes for metals with moments on plutonium ran from 6% too small to 10% too large.", "The ground state's moments on plutonium are the spins alone, without the orbital moments that spin–orbit coupling brings. The real moments on plutonium, and their order, may be quite different, and in many such metals they vanish.", "DFT can miss strong correlation in the 5f bands of plutonium, so the real states at the Fermi level may be quite different.", "r²SCAN can give a metal moments that are too large, or that the real one lacks, and can choose the wrong order."], "caution": "The crystal's structure or ground state is in some doubt; see the notes after the results.", "values": {"filled_shells": {"Pu 6d": {"electrons_per_atom": 2.7, "centre_eV": -2.7, "lower_mark_eV": -5.0, "upper_mark_eV": -0.4}, "Pu 5f": {"electrons_per_atom": 5.4, "centre_eV": -1.01, "lower_mark_eV": -2.1, "upper_mark_eV": -0.3}, "Cu 3d": {"electrons_per_atom": 9.7, "centre_eV": -3.25, "lower_mark_eV": -4.1, "upper_mark_eV": -2.3}}, "states_at_the_fermi_level_per_eV_per_atom": 0.72, "mean_states_per_eV_per_atom_in_ranges_from_the_fermi_level": {"−1.5 to 0 eV": 1.38, "−0.3 to 0 eV": 0.81, "0 to 0.3 eV": 1.14, "0 to 1.5 eV": 0.97}, "shares_at_the_fermi_level_percent": {"Pu 5f": 49, "Pu 6d": 30, "Cu 3d": 7, "the rest": 14}, "states_at_the_fermi_level_per_eV_per_atom_of_its_element": {"Pu 6d": 0.65, "Pu 5f": 1.06, "Cu 3d": 0.074}}, "structure": {"cell": {"a": 4.393, "b": 6.699, "c": 7.244}, "sites": [["Pu", "4e", 0, 0.25, 0.0448], ["Cu", "8h", 0, 0.0543, 0.6655]], "relaxed_in": "r²SCAN", "starting_structure": "a calculated one from the Materials Project"}, "ground_state": {"method": "r²SCAN", "program": "our DFT code", "energy_above_hull_meV_per_atom": 6, "magnetic_order": "antiferromagnetic"}, "notes_on_the_results": {"notes": ["Within 1.5 eV of the Fermi level the density of states, per eV and atom and averaged over about 0.1 eV, is highest (2.09) at −1.45 eV. It stays above half of that from −1.68 to −0.88 eV, which reaches beyond those 1.5 eV. Within 1.5 eV of the Fermi level it is lowest (0.70) at −0.05 eV.", "The remaining notes are on the crystal's structure and ground state.", "The crystal lies 6 meV per atom above another structure of this formula, one from Alexandria in space group P6_3/mmc.", "In its magnetic order, a distortion shifts atoms by up to 0.02 Å, which is averaged out in the structure that is given."]}, "run_times": {"this_property": ["Our DFT code, r²SCAN single point with density of states (24 atoms, 120 k-points, 720-point k-mesh for the density of states, spin-polarised): 4.5 min on 16 vCPUs (AMD EPYC)."]}}